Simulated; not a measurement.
{"formula": "FeAl3Si2", "space_group": "Pbcn", "property": "vacancy", "of": {"defect": "Fe vacancy", "charge": 0}, "method": {"name": "r²SCAN supercell, relaxed in a fixed cell", "program": "dft", "known_error": "In 25 pure metals the vacancy's energy was 0.3 eV from the measured one on average and up to 1.1 eV off; no alloy or metallic compound was checked, and of magnetic compounds only two oxides, whose O vacancies were 0.3 and 0.9 eV too high."}, "notes": ["It is in a supercell of 96 atoms that repeats every 12.0 Å.", "In the compound the chemical potential of Fe is at most its element's, and wherever it is lower, the vacancy costs less by as much.", "The remaining notes are on the crystal's structure and ground state.", "r²SCAN puts the magnetic metals Cr, Fe and Co too low in energy beside many of their compounds, so one that has been made can seem unstable, most of all where that element is among its competing phases."], "values": {"formation_energy_with_its_atom_put_in_its_element_eV": 2.81, "the_same_with_no_atom_moved_eV": 3.03, "element_as": "ferromagnetic bcc Fe (space group Im-3m)", "change_of_net_moment_muB": 0.0}, "structure": {"cell": {"a": 6.022, "b": 6.025, "c": 9.408}, "sites": [["Fe", "4c", 0, 0.0118, 0.25], ["Al", "4a", 0, 0, 0], ["Al", "8d", 0.1397, 0.3675, 0.1366], ["Si", "8d", 0.1636, 0.3275, 0.8451]], "relaxed_in": "r²SCAN", "starting_structure": "a calculated one from the Materials Project"}, "ground_state": {"method": "r²SCAN", "program": "dft", "energy_above_hull_meV_per_atom": 16, "magnetic_order": "none"}, "notes_on_the_results": {"notes": ["Relaxing moves the nearest atoms: 6 Al by between 0.12 Å inwards and 0.01 Å outwards; 4 Si by 0.05 to 0.15 Å outwards.", "A learned potential (PET-OMat) gave DFT its first guess, and found no other low minimum by pushing the atoms around this vacancy."]}, "run_times": {"this_property": ["The learned potential PET-OMat, relaxations of a supercell with a vacancy (95 atoms, 1 defect position): 59 s on 16 vCPUs (AMD EPYC).", "r²SCAN relaxation in a fixed cell, 2 runs (16 k-points, 5 steps): 51 s (95 atoms) and 60 s (96 atoms) on 16 vCPUs (AMD EPYC).", "r²SCAN single point, 5 runs: from 16 s (24 atoms, 500 k-points) to 3.2 min (95 atoms, 5×5×5 k-mesh) on 16 vCPUs (AMD EPYC), summing to 6.5 min.", "r²SCAN single point (24 atoms, 64 k-points): 14 s on 4 vCPUs (AMD EPYC).", "Together these used 2.5 vCPU-hours.", "Its runs, timed or not, include those on the perfect crystal, but not any shared ones behind its element's energy."]}}